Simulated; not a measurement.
{"formula": "Sc3MgN", "space_group": "Pm", "property": "electric field gradients and quadrupole couplings", "method": {"name": "r²SCAN", "program": "dft", "known_error": "These runs use the DFT code's usual PAW data, as the ground state did."}, "notes": ["The gradients are for atoms at rest. Vzz is the tensor's principal value of largest size. A coupling is the size of eQVzz/h, for the isotope's tabulated quadrupole moment Q (Stone, IAEA, INDC(NDS)-0833, 2021). A site's number counts its element's sites in the structure's order.", "The gradients are those of the magnetic state, whose order, uneven filling of the orbitals or slight distortion can give a site a gradient or an asymmetry that the structure's symmetry forbids. Where it makes a site's atoms differ, the largest is given. An NQR line leaves out the hyperfine field of that order, which would split it.", "The remaining notes are on the crystal's structure and ground state.", "r²SCAN can give a metal moments that are too large, or that the real one lacks, and can choose the wrong order."], "caution": "The crystal's structure or ground state is in some doubt; see the notes after the results.", "values": {"sites": {"Sc1": {"Vzz_1e21_V_per_m2": 1.35, "asymmetry": 0.29, "Vzz_axis": "at 84° to its shortest bond (to Sc)", "isotope": "45Sc", "quadrupole_coupling_size_MHz": 7.2, "highest_NQR_line_MHz": 1.53}, "Sc2": {"Vzz_1e21_V_per_m2": -0.95, "asymmetry": 0.19, "Vzz_axis": "at 83° to its shortest bond (to N)", "isotope": "45Sc", "quadrupole_coupling_size_MHz": 5.06, "highest_NQR_line_MHz": 1.08}, "Sc3": {"Vzz_1e21_V_per_m2": 0.98, "asymmetry": 0.26, "Vzz_axis": "at 38° to its shortest bond (to N)", "isotope": "45Sc", "quadrupole_coupling_size_MHz": 5.19, "highest_NQR_line_MHz": 1.11}, "Sc4": {"Vzz_1e21_V_per_m2": -0.74, "asymmetry": 0.0, "Vzz_axis": "at 27° to its shortest bond (to N)", "isotope": "45Sc", "quadrupole_coupling_size_MHz": 3.95, "highest_NQR_line_MHz": 0.847}, "Sc5": {"Vzz_1e21_V_per_m2": 0.48, "asymmetry": 0.66, "Vzz_axis": "at 48° to its shortest bond (to N)", "isotope": "45Sc", "quadrupole_coupling_size_MHz": 2.53, "highest_NQR_line_MHz": 0.517}, "Sc6": {"Vzz_1e21_V_per_m2": 1.63, "asymmetry": 0.28, "Vzz_axis": "along a", "isotope": "45Sc", "quadrupole_coupling_size_MHz": 8.66, "highest_NQR_line_MHz": 1.84}, "Mg1": {"Vzz_1e21_V_per_m2": -1.2, "asymmetry": 0.56, "isotope": "25Mg", "quadrupole_coupling_size_MHz": 5.79, "highest_NQR_line_MHz": 1.65}, "Mg2": {"Vzz_1e21_V_per_m2": -1.01, "asymmetry": 0.32, "isotope": "25Mg", "quadrupole_coupling_size_MHz": 4.85, "highest_NQR_line_MHz": 1.43}, "N1": {"Vzz_1e21_V_per_m2": 0.56, "asymmetry": 0.31, "isotope": "14N", "quadrupole_coupling_size_MHz": 0.278, "highest_NQR_line_MHz": 0.23}, "N2": {"Vzz_1e21_V_per_m2": 0.6, "asymmetry": 0.1, "isotope": "14N", "quadrupole_coupling_size_MHz": 0.298, "highest_NQR_line_MHz": 0.231}}}, "structure": {"cell": {"a": 5.589, "b": 3.229, "c": 10.73, "beta": 99.17}, "sites": [["Sc", "1a", 0, 0, 0], ["Sc", "1a", 0.183, 0, 0.5088], ["Sc", "1a", 0.5906, 0, 0.7372], ["Sc", "1b", 0.087, 0.5, 0.7375], ["Sc", "1b", 0.6866, 0.5, 0.506], ["Sc", "1b", 0.9265, 0.5, 0.2428], ["Mg", "1a", 0.4177, 0, 0.2485], ["Mg", "1b", 0.4998, 0.5, 0.9972], ["N", "1a", 0.886, 0, 0.6234], ["N", "1b", 0.3899, 0.5, 0.6268]], "relaxed_in": "r²SCAN", "starting_structure": "a calculated one from the Alexandria database"}, "ground_state": {"method": "r²SCAN", "program": "dft", "energy_above_hull_meV_per_atom": 74, "magnetic_order": "ferromagnetic", "kind_of_order_is_decided_in_this_method": false}, "notes_on_the_results": {"notes": ["At Mg1, Mg2, N1 and N2, a coarser mesh of k-points may change the gradient by up to a quarter, or by 0.04 × 10²¹ V/m² where it is small.", "The remaining notes are on the crystal's structure and ground state.", "The crystal lies 74 meV per atom above another structure of this formula, one from Alexandria in space group Pm-3m.", "The magnetic order is undecided, since the lowest states are too close to rank with confidence."]}, "run_times": {"this_property": ["r²SCAN single point with electric field gradients (10 atoms, 2,112 k-points, spin-polarised): 10 min on 16 vCPUs (Intel Xeon).", "r²SCAN single point with electric field gradients on a coarser k-mesh as a check (10 atoms, 1,000 k-points, spin-polarised): 8.4 min on 16 vCPUs (Intel Xeon).", "Together these used 5.0 vCPU-hours."]}}